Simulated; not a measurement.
{"formula": "Ti2VFe5B2", "space_group": "P4/mbm", "property": "magnetic ground state among collinear orders", "method": {"name": "r²SCAN", "program": "dft", "known_error": "On metals of V to Ni other than oxides and halides in our tests, it told rightly whether a magnet has a net moment or is an antiferromagnet in 82 of 96, made strong magnets' net moments 14% too large on average, and gave moments to 13 of 22 that have no magnetic order. Its competing phases and elements may have used any of our builds. Put on one zero, their energies agreed within 0.13 meV per atom in nine of ten, but about one magnetic run in fifty ended in another state."}, "notes": ["The moments are spins alone, and a site's is that within a sphere whose radius is about 0.4 of its atom's shortest bond.", "A label such as Fe1 counts that element's sites, in the structure's order.", "Moments that are too large can reverse the polarisation's sign, as they do in iron.", "r²SCAN puts the magnetic metals Cr, Fe and Co too low in energy beside many of their compounds, so one that has been made can seem unstable, most of all where that element is among its competing phases.", "In our tests r²SCAN made most magnetic metals' net moments too large, a few by over half. A weak moment can be several times too large, and even a large one may not be real."], "caution": "Some of these results are doubtful; see the notes after them.", "values": {"magnetic_order": "ferrimagnetic", "kind_of_order_is_decided_in_this_method": false, "net_moment_μB_per_formula_unit": 0.5, "magnetisation_T": 0.057, "site_moments_μB": {"Ti": -0.12, "V": -0.22, "Fe1": 0.04, "Fe2": 0.28}, "spin_polarisation_at_fermi_level_percent": -49, "list_of_orders": [{"order": "the ground state's order (spins opposed in all of the Fe2–V pairs at 2.39 Å)", "energy_meV_per_magnetic_atom": 0}, {"order": "no moments", "energy_meV_per_magnetic_atom": 1.5}]}, "structure": {"cell": {"a": 8.538, "c": 2.839}, "sites": [["Ti", "4g", 0.1746, 0.6746, 0], ["V", "2a", 0, 0, 0], ["Fe", "2c", 0, 0.5, 0.5], ["Fe", "8j", 0.0691, 0.2148, 0.5], ["B", "4g", 0.3777, 0.8777, 0]], "relaxed_in": "r²SCAN", "starting_structure": "a calculated one from the Alexandria database"}, "ground_state": {"method": "r²SCAN", "program": "dft", "energy_above_hull_meV_per_atom": 147}, "notes_on_the_results": {"notes": ["By their coarse meshes of k-points, the list's energies can be several meV off.", "The polarisation is averaged over about 0.1 eV, and is negative since it favours the minority spin.", "The magnetic order is undecided, since the lowest states are too close to rank with confidence. One of them has no moments, and the values are for another. Spins are opposed in all of the Fe2–V pairs at 2.39 Å and in none of the Fe2–Fe2 pairs at 2.61 Å. DFT often gives a metal weak moments that the real one lacks, so this one's may not be real.", "This is the lowest state found from 20 collinear starts. The list's distances and energies, per magnetic atom, are from rougher runs with fewer k-points, on the structure relaxed from parallel spins. Some spins of a parallel start turned over by themselves, so there is no relaxed parallel state to compare with. The atoms that count as magnetic here are all of the V and 4/5 of the Fe."]}}